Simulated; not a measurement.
{"formula": "MgAg3Zn4", "space_group": "Immm", "property": "plasma frequency and Fermi velocity", "method": {"name": "r²SCAN", "program": "The DFT code and BoltzTraP2 26.3.1", "known_error": "In our tests on 28 metals, its plasma frequencies missed the measured ones by 13% in the median and were mostly too high, most of all in the magnets Fe and FeSn, at 1.7 and 2.6 times the measured."}, "notes": ["BoltzTraP2 interpolated the bands from 5117 irreducible k-points. The sums over the Fermi surface are at 300 K, without spin–orbit coupling. The plasma frequency is Drude's, unscreened. All electrons are taken to have one mean free path λ, which isn't calculated. Correlations that make electrons heavier are left out."], "structure": {"cell": {"a": 3.931, "b": 4.001, "c": 16.019}, "sites": [["Mg", "2a", 0, 0, 0], ["Ag", "2c", 0.5, 0.5, 0], ["Ag", "4j", 0.5, 0, 0.1316], ["Zn", "4i", 0, 0, 0.2494], ["Zn", "4j", 0.5, 0, 0.3674]], "relaxed_in": "r²SCAN", "starting_structure": "a calculated one from the Alexandria database"}, "values": {"plasma_frequency_eV": 8.51, "rms_fermi_velocity_1e5_m_per_s": 13.3, "resistivity_times_mean_free_path_1e-16_ohm_m2": 9.37, "lowest_plasma_frequency_eV": 8.31, "highest_plasma_frequency_eV": 8.78, "resistivity_times_mean_free_path_along_best_axis_1e-16_ohm_m2": 8.88, "resistivity_times_mean_free_path_along_worst_axis_1e-16_ohm_m2": 9.82}, "ground_state": {"method": "r²SCAN", "program": "dft", "energy_above_hull_meV_per_atom": 35, "magnetic_order": "none"}, "notes_on_the_results": {"notes": ["The plasma frequency is 8.78 eV along a, 8.43 along b and 8.31 along c, with a root mean square of 8.51. On their own k-mesh, these sums have 0.25 states per eV and atom at the Fermi level.", "The resistivity times λ is 8.88 × 10⁻¹⁶ Ω m² along a, 9.47 along b and 9.82 along c, with a harmonic mean of 9.37."]}, "run_times": {"this_property": ["r²SCAN single point with band energies (8 atoms, 392 k-points, bands at 110 k-points): 18 s on 4 vCPUs (AMD EPYC).", "r²SCAN single point with band energies, 13 runs (8 atoms, 392 k-points): from 11 s (bands at 282 k-points) to 19 s (bands at 1,023 k-points) on 16 vCPUs (AMD EPYC), summing to 3.4 min.", "BoltzTraP2, band interpolation and Boltzmann transport, 4 runs (8 atoms, 6 bands): from 13 s (110 irreducible k-points) to 30 s (1,903 irreducible k-points) on 4 vCPUs (AMD EPYC), summing to 76 s.", "BoltzTraP2, band interpolation and Boltzmann transport (8 atoms, 6 bands, 5,117 irreducible k-points): 93 s on 32 vCPUs (AMD EPYC).", "Together these used 1.8 vCPU-hours."]}}